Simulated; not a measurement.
{"formula": "Fe4N", "space_group": "Pm-3m", "property": "relaxed structure and ground state", "method": {"name": "r²SCAN-L", "program": "VASP 6.6.1", "in_general": "The crystal is relaxed with density functional theory in VASP, a plane-wave PAW code, using r²SCAN-L, a meta-GGA functional that takes the density's Laplacian in place of the orbitals' kinetic energy, with spin. DFT starts from a learned potential's guess (PET-MAD or PET-OMat) where that lies near the starting structure, and from the starting structure too where the guess goes far. A few collinear magnetic orders are tried wherever a moment survives, and the relaxation keeps the starting symmetry unless such an order lowers it. All this is at 0 K, for perfectly ordered crystals, without zero-point energy, spin–orbit coupling, a Hubbard U or long-range dispersion forces. VASP gives the energies, forces and stresses, and our own optimiser moves the atoms and the cell, with the stress corrected for the finite cutoff. With moments it converges badly in VASP at these settings. In our tests on 16 small magnets a tenth of its runs failed, and only four crystals had a result after four or more hours on 16 CPUs. Four elements that it doesn't take here converged in it to energies that seem too low by over 0.1 eV per atom, and a compound could do the same.", "caveats": ["In our tests this functional took one or more elements, which it isn't run on, to energies that seem too low by over 0.1 eV per atom. A compound could do the same.", "This is the accepted structure, with N in an octahedron of Fe. It has also been described in P-43m."]}, "structure": {"cell": {"a": 3.801}, "sites": [["Fe", "1a", 0, 0, 0], ["Fe", "3c", 0, 0.5, 0.5], ["N", "1b", 0.5, 0.5, 0.5]], "relaxed_in": "r²SCAN-L", "starting_structure": "a calculated one from the Alexandria database", "before_relaxation": {"space_group": "Pm-3m", "cell": {"a": 3.793}, "sites": [["Fe", "1a", 0, 0, 0], ["Fe", "3c", 0, 0.5, 0.5], ["N", "1b", 0.5, 0.5, 0.5]]}}, "values": {"volume_Å3_per_atom": 10.99, "density_g_per_cm3": 7.18, "formation_energy_eV_per_atom": -0.052, "band_gap_eV": 0.0, "magnetic_order": "ferromagnetic", "net_spin_moment_μB_per_formula_unit": 10.35, "largest_atomic_spin_moment_μB": 3.04}, "notes_on_the_results": {"notes": ["Relaxed Fe₄N: space group Pm-3m, 5 atoms in the primitive cell, 10.99 Å³ per atom, 7.18 g/cm³", "Neighbours: Fe1 has 12 Fe at 2.69 Å [cuboctahedron]. Fe2 has 2 N at 1.90 Å (180° apart) and 12 Fe at 2.69 Å. N has 6 Fe at 1.90 Å [NFe₆ octahedron].", "Formation energy: −0.052 eV per atom, from ferromagnetic bcc Fe (space group Im-3m) and N₂ molecules.", "Magnetism: ferromagnetic, with a net moment of 10.35 μB per formula unit (μ₀M = 2.195 T). The pairs that N bridges at over 140° are Fe–N–Fe at 3.80 Å (180°). The moments within atomic spheres, whose radii are about 0.4 of each atom's shortest bond and so grow with it, are Fe1 3.04, Fe2 2.33, N 0.08 μB.", "This is the lowest state found from 14 collinear starts (two more did not converge). On the structure relaxed from parallel spins, rougher runs with fewer k-points give the states these energies in meV per Fe, by the share of pairs that are opposed: parallel, 0; 1/3 of Fe1–Fe2 at 2.70 Å, 2/3 of Fe2–Fe2 at 2.70 Å and 1/3 of bridged Fe2–Fe2 at 3.82 Å, +91; 1/4 of Fe1–Fe2 at 2.70 Å, 1/4 of Fe2–Fe2 at 2.70 Å and half of bridged Fe2–Fe2 at 3.82 Å, +94; half of Fe1–Fe2 at 2.70 Å, half of Fe2–Fe2 at 2.70 Å and all of bridged Fe2–Fe2 at 3.82 Å, +177. With each relaxed and with the full k-points, the best other state (2/3 of Fe1–Fe2 at 2.70 Å, 2/3 of Fe2–Fe2 at 2.70 Å and none of bridged Fe2–Fe2 at 3.82 Å) lies 224 meV per Fe higher. The list leaves out further states, from +95 up.", "Band gap (r²SCAN-L): none, so it is a metal. The density of states at the Fermi level, averaged over about 0.1 eV, is 0.64 per eV per atom. Its spin polarisation is 65%, in favour of the minority spin."]}, "run_times": {"this_calculation": ["The learned potential PET-OMat, first guess at the structure, which DFT may not use (5 atoms): 9 s on 4 vCPUs (AMD EPYC).", "VASP, r²SCAN-L single point, 17 runs: from 1.7 min (5 atoms, 500 k-points, light settings) to 65 min (10 atoms, 6×6×6 k-mesh, spin-polarised, light settings) on 4 vCPUs (AMD EPYC), summing to 5.7 h.", "VASP, r²SCAN-L single point, 4 runs (spin-polarised): from 19 min (5 atoms, 810 k-points) to 65 min (20 atoms, 108 k-points, light settings) on 16 vCPUs (AMD EPYC), summing to 3.1 h.", "The learned potential PET-OMat, finite-difference Hessian to precondition DFT's relaxation, 7 runs: from 7 s to 12 s (both of those: 5 atoms) on 4 vCPUs (AMD EPYC), summing to 66 s.", "VASP, r²SCAN-L relaxation, 5 runs (5 atoms, spin-polarised): from 20 min (864 k-points, 2 steps) to 76 min (500 k-points, 5 steps) on 16 vCPUs (AMD EPYC), summing to 4.1 h.", "VASP, r²SCAN-L single point, with its SCF unconverged, 4 runs (spin-polarised, light settings): from 63 min (5 atoms, 500 k-points) to 1.9 h (10 atoms, 216 k-points) on 4 vCPUs (AMD EPYC), summing to 5.9 h.", "VASP, check of an input that wasn't run, unfinished, 2 runs: 2 s each on 4 vCPUs (AMD EPYC).", "VASP, check of an input that wasn't run, unfinished, 4 runs: 2 s each on 16 vCPUs (AMD EPYC), summing to 8 s.", "VASP, r²SCAN-L relaxation, with its SCF unconverged, 6 runs (spin-polarised): from 50 min (5 atoms, 500 k-points) to 4.9 h (10 atoms, 192 k-points) on 16 vCPUs (AMD EPYC), summing to 12 h.", "VASP, r²SCAN-L single point with band energies, 2 runs (5 atoms, 864 k-points, bands at 207 k-points, spin-polarised): 14 to 55 min each on 16 vCPUs (AMD EPYC).", "Together these used 379 vCPU-hours."]}}